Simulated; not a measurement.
{"formula": "Sn(SeO3)2", "space_group": "P2_1/c", "property": "point defect", "of": {"defect": "interstitial Sn"}, "method": {"name": "r²SCAN supercell at one k-point, searched from several starting structures in PBEsol, corrected for its size, and set against HSE06's band edges", "program": "VASP 6.6.1, with our DFT code for the band edges and the permittivity, and pydefect 0.10.1 for the correction", "known_error": "This sort of defect wasn't checked systematically, but donors' levels deeper than 0.1 eV were 0.4 eV from measured ones on average, and anion vacancies' 0.6 eV; formation energies were 0.5 eV off for Schottky and Frenkel pairs, nearly all in halides, and a like calculation of neutral oxygen vacancies was 0.8 eV off."}, "notes": ["Charges from +4 to 0 were calculated, in a supercell of 54 atoms whose images lie 9.6 Å apart. There, at one mean-value k-point, away from Γ, VASP relaxed 19 defect structures with PBEsol, and then, with r²SCAN, the best at each charge that the defect held. A relaxation stops, often at its first step in the second functional, once it is predicted to gain under 4 meV more in the first or 8 meV in the second, and that gain is counted. One that runs out of steps may have up to 50 meV left. The size correction (after Kumagai and Oba) uses a static permittivity of 5.3 to 12.5 by axis.", "Each charge's spin was chosen at a k-point that splits degenerate levels, and in PBEsol unless another came close there, so a higher one may be the true one. Only its likeliest places were calculated, so a lower one may have been missed. Only the nearest neighbours are listed, so longer bonds may be left out.", "The remaining notes are on the crystal's structure and ground state.", "The gap in r²SCAN is typically 20 to 30% too narrow, by our tests."], "caution": "Some of these results are doubtful; see the notes after them.", "structure": {"cell": {"a": 4.811, "b": 8.594, "c": 7.036, "beta": 111.43}, "sites": [["Sn", "2a", 0, 0, 0], ["Se", "4e", 0.3616, 0.1509, 0.6883], ["O", "4e", 0.0827, 0.0646, 0.7433], ["O", "4e", 0.2782, 0.1567, 0.1984], ["O", "4e", 0.3493, 0.6538, 0.5794]], "relaxed_in": "r²SCAN", "starting_structure": "a calculated one from the Materials Project"}, "values": {"stable_charges": null, "transition_levels": null, "formation_energy_with_fermi_level_at_valence_band_top_eV": null, "formation_energy_with_fermi_level_in_mid_gap_eV": null}, "ground_state": {"method": "r²SCAN", "program": "our DFT code", "energy_above_hull_meV_per_atom": 0, "magnetic_order": "none"}, "notes_on_the_results": {"notes": ["The band edges are HSE06's, by our DFT code, 5.0 eV apart. Aligned by the mean electrostatic potential, HSE06's valence-band top lies 0.61 eV below r²SCAN's, and its conduction-band bottom 0.33 eV above r²SCAN's, whose gap is 4.01 eV with the supercell's settings. These values leave out spin–orbit coupling, which hardly changes the ground state's gap. Unless it is said below, a deep level stays put while those edges move, so its depth changes by that edge's shift.", "The defect's levels aren't settled, since at a charge of +2 the whole cell rearranged. Started from the same rearrangement, the perfect supercell gains nothing that matters in PBEsol, so the rearrangement is the defect's own, and reaches too far for this cell.", "The study goes on without counting those runs of the defect, so none of the numbers below is settled. As the Fermi level rises through the gap, the defect's charge goes from +4 to +2, then +1, then 0. (+4/+2) lies 1.23 eV above the valence-band top and 3.72 eV below the conduction-band bottom. It takes more than one electron at once, but there the charge +3 lies 0.03 eV higher, so near that a negative U isn't shown. (+2/+1) lies 2.01 eV above the valence-band top and 2.94 eV below the conduction-band bottom. (+1/0) lies 2.52 eV above the valence-band top and 2.43 eV below the conduction-band bottom.", "At a charge of +2, it has 4 O at 2.20 to 2.45 Å, and one O atom has moved 1.1 Å away from it. At a charge of +1, with one unpaired electron and 54% of the atoms' spin on one Se and one Sn, it has 2 O at 1.95 to 2.31 Å, and one Se atom has moved 1.5 Å away from it. At a charge of +4, it has 6 O at 2.02 to 2.21 Å, and 2 O atoms have moved 0.8 to 1.0 Å off their sites. At a charge of 0, it has 2 O at 2.01 to 2.32 Å, and one Se atom has moved 1.5 Å away from it.", "Formation energy, not settled: 4.54 eV with the Fermi level in mid-gap (−2.41 eV at the valence-band top and 4.58 eV at the conduction-band bottom), under the conditions of growth that favour the defect most, with a chemical potential, counted from the element at 0 K, of −3.30 eV for Sn, in equilibrium with elemental Se and solid SnO₂ from the Materials Project. Under the conditions that favour it least, it costs 0.33 eV more. Where the energy is below zero, the defect would form until it had moved the Fermi level.", "At a charge of 0 the defect can capture a hole from the valence-band top, which frees 2.52 eV. Its luminescence isn't settled, since its levels aren't, so these numbers are only for information. The atoms then move, by 13.0 amu^½ Å in mass-weighted distance, and give 1.01 eV to phonons, so the emission peaks at 1.51 eV. Of that relaxation, 0.27 eV is the correction for the cell's size, mostly for the ions' polarisation beyond it. The motion and its forces are only those within the cell. By the forces that set off that motion, the phonons' mean energy is 38 meV, and so the Huang–Rhys factor is 26. That makes the band 0.46 eV wide at half its height in the cold, and 0.58 eV at 300 K. The two states' parabolas cross 0.56 eV up, which is the classical barrier to capture without light. Any error in HSE06's gap passes into these energies.", "At a charge of +4, +3, +2 and 0 at least one starting structure didn't settle, or rearranged the whole cell, and is left out. No run was made at a negative charge, since the search stops where PBEsol shows no level of the defect's own for more electrons, so such a state isn't ruled out.", "These further numbers aren't settled. Another state at a charge of +2 isn't counted, since the whole cell rearranged. If it is counted, then by r²SCAN's own states, at +4, +3, +2, +1 and 0, (+4/+2) lies 1.02 eV above the valence-band top, and (+2/+1) lies 2.42 eV above the valence-band top.", "Another form of this crystal is 3 meV per atom lower, so this one may be unstable to a distortion that this supercell can't hold."]}, "run_times": {"this_property": ["Our DFT code, r²SCAN single point (18 atoms, 40 k-points): 13 s on 4 vCPUs (AMD EPYC).", "Our DFT code, HSE06 single point with band energies (18 atoms, 24 k-points, bands at 2 k-points): 61 s on 16 vCPUs (AMD EPYC).", "Our DFT code, r²SCAN single point with band energies (18 atoms, 72 k-points, bands at 4 k-points): 25 s on 4 vCPUs (AMD EPYC).", "Our DFT code, r²SCAN DFPT Γ-point phonons, permittivity and Born charges with their ground state (18 atoms, 40 k-points, further k-points of its own for the field's response): 45 s on 16 vCPUs (AMD EPYC).", "pydefect, finite-size charge corrections, 23 runs: 2 s each on 4 vCPUs, summing to 46 s.", "Its runs, timed or not, include those on the perfect crystal, and any on an element, but not those behind its hull of competing phases."]}}